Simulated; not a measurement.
{"formula": "Nb3Ge", "space_group": "Pm-3n", "property": "relaxed structure and ground state", "method": {"name": "B3LYP", "program": "dft", "in_general": "The crystal is relaxed with density functional theory in a plane-wave PAW code, using B3LYP, a hybrid functional that was fitted to molecules, with a fifth of exact exchange, with spin. DFT starts from a learned potential's guess (PET-MAD or PET-OMat) where that lies near the starting structure, and from the starting structure too where the guess goes far. A few collinear magnetic orders are tried wherever a moment survives, and the relaxation keeps the starting symmetry unless such an order lowers it. All this is at 0 K, for perfectly ordered crystals, without zero-point energy, spin–orbit coupling, a Hubbard U or long-range dispersion forces. Here r²SCAN relaxes each crystal first and searches its magnetic orders. B3LYP then relaxes it again on a coarser k-mesh, and its energy is corrected to the usual mesh by the change that r²SCAN shows between the two. In HSE06, where we tested it, that leaves an error of about 2 meV per atom in an insulator, and up to 20 in a metal. Where both functionals give a crystal no moments and a gap of over 0.15 eV, and r²SCAN shows that the coarser mesh displaces its structure, that is corrected in the same way."}, "notes": ["B3LYP began from r²SCAN's result, and ran on a coarser k-mesh. Its energy is corrected to the usual mesh by the change that r²SCAN shows between the two, which in a metal leaves it uncertain by 5 to 20 meV per atom."], "values": {"volume_Å3_per_atom": 17.45, "density_g_per_cm3": 8.36, "formation_energy_eV_per_atom": -0.264, "band_gap_eV": 0.0, "magnetic_order": "none"}, "structure": {"cell": {"a": 5.188}, "sites": [["Nb", "6c", 0.25, 0, 0.5], ["Ge", "2a", 0, 0, 0]], "relaxed_in": "B3LYP", "starting_structure": "a calculated one from the Materials Project", "before_relaxation": {"space_group": "Pm-3n", "cell": {"a": 5.172}, "sites": [["Nb", "6c", 0.25, 0, 0.5], ["Ge", "2a", 0, 0, 0]]}}, "notes_on_the_results": {"notes": ["Relaxed Nb₃Ge: space group Pm-3n, 8 atoms in the primitive cell, 17.45 Å³ per atom, 8.36 g/cm³", "Neighbours: Nb has 10 Nb (2 at 2.59 and 8 at 3.18 Å) and 4 Ge at 2.90 Å. Ge has 12 Nb at 2.90 Å [icosahedron].", "Formation energy: −0.264 eV per atom, from bcc Nb (space group Im-3m) and Ge (space group Fd-3m).", "Magnetism: no moments. r²SCAN gives moments, which didn't survive in B3LYP. Weak ones can be lost as a run starts, so that isn't certain.", "r²SCAN had relaxed the crystal to 17.04 Å³ per atom.", "Band gap (B3LYP): none, so it is a metal."]}, "run_times": {"this_calculation": ["r²SCAN single point, 10 runs: from 5 s (8 atoms, 5×5×5 k-mesh) to 34 s (16 atoms, 128 k-points, spin-polarised, light settings) on 4 vCPUs (Intel Xeon), summing to 2.4 min.", "r²SCAN single point, 2 runs (16 atoms, 128 k-points, spin-polarised, light settings): 6 to 9 s each on 16 vCPUs.", "r²SCAN relaxation (8 atoms, 7×7×7 k-mesh, spin-polarised, 4 steps): 6 s on 16 vCPUs (AMD EPYC).", "B3LYP single point, 3 runs (8 atoms, 5×5×5 k-mesh): from 41 s (spin-polarised) to 77 s on 16 vCPUs, summing to 2.8 min.", "B3LYP relaxation (8 atoms, 5×5×5 k-mesh, 5 steps): 77 s on 16 vCPUs (AMD EPYC).", "Together these used 81 vCPU-minutes."]}}